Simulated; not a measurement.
{"formula": "C13H14N2O3S", "space_group": "P-1", "property": "Bader charges", "method": {"name": "r²SCAN+rVV10, with Bader's analysis of the density", "program": "our DFT code", "known_error": "In our tests on over 100 crystals, our DFT code's and VASP's mean charges of an element differed by 0.01 e in the median, and by about 0.3 e at most, in perchlorates, where our DFT code's match a calculation with all the electrons."}, "notes": ["Sites are numbered by element in the order of the structure's list, and are given only where an element's atoms differ by 0.05 e or more.", "A Bader charge is not an oxidation state: in a salt it's usually smaller, and in an alloy it also counts how the atoms share the space.", "Our own script averages the atoms' charges, and gives any maximum of the density on a bond between two like atoms of a non-metal or metalloid to those atoms.", "The remaining notes are on the crystal's structure and ground state.", "In a crystal of molecules, the gap in r²SCAN+rVV10 was typically 35 to 45% narrower than by G₀W₀ in our tests."], "values": {"mean_charges_e": {"C": 0.31, "H": 0.16, "O": -1.21, "N": -1.31, "S": -0.06}, "charges_of_unlike_sites_e": {"C1": -0.01, "C2": -0.04, "C3": 0.42, "C4": 0.02, "C5": 0.4, "C6": -0.03, "C7": -0.01, "C8": 0.52, "C9": 0.81, "C10": 1.58, "C11": -0.04, "C12": -0.03, "C13": 0.42, "H1": 0.5, "H2": 0.08, "H3": 0.06, "H4": 0.03, "H5": 0.06, "H6": 0.09, "H7": 0.6, "H8": 0.04, "H9": 0.52, "H10": 0.04, "H11": 0.07, "H12": 0.06, "H13": 0.06, "H14": 0.07, "O1": -1.22, "O2": -1.15, "O3": -1.26, "N1": -1.28, "N2": -1.34}, "mean_basin_volumes_Å3": {"C": 9.2, "H": 5.5, "O": 15.4, "N": 12.8, "S": 31.0}}, "structure": {"cell": {"a": 7.288, "b": 7.483, "c": 11.061, "alpha": 87.57, "beta": 86.33, "gamma": 88.66}, "sites": [["C", "2i", 0.0136, 0.1527, 0.1292], ["C", "2i", 0.0276, 0.9819, 0.1808], ["C", "2i", 0.0934, 0.7021, 0.4405], ["C", "2i", 0.0788, 0.2864, 0.6005], ["C", "2i", 0.1066, 0.3073, 0.7338], ["C", "2i", 0.1258, 0.1262, 0.7995], ["C", "2i", 0.1502, 0.7311, 0.5653], ["C", "2i", 0.1573, 0.7812, 0.9043], ["C", "2i", 0.2195, 0.5951, 0.2473], ["C", "2i", 0.2471, 0.2482, 0.5275], ["C", "2i", 0.294, 0.0615, 0.8379], ["C", "2i", 0.3106, 0.89, 0.8906], ["C", "2i", 0.392, 0.1335, 0.3507], ["H", "2i", 0.0318, 0.5471, 0.1277], ["H", "2i", 0.0447, 0.6915, 0.6342], ["H", "2i", 0.1336, 0.236, 0.1137], ["H", "2i", 0.161, 0.9309, 0.2055], ["H", "2i", 0.1741, 0.8732, 0.5764], ["H", "2i", 0.2307, 0.3834, 0.7434], ["H", "2i", 0.2737, 0.5866, 0.9975], ["H", "2i", 0.2775, 0.6564, 0.5805], ["H", "2i", 0.3695, 0.6603, 0.3877], ["H", "2i", 0.3491, 0.0967, 0.2633], ["H", "2i", 0.4131, 0.1465, 0.8262], ["H", "2i", 0.4418, 0.8389, 0.9199], ["H", "2i", 0.4638, 0.0217, 0.3947], ["H", "2i", 0.4795, 0.2493, 0.3385], ["O", "2i", 0.1657, 0.6092, 0.9485], ["O", "2i", 0.2243, 0.1769, 0.4205], ["O", "2i", 0.4006, 0.2741, 0.5622], ["N", "2i", 0.0489, 0.5901, 0.212], ["N", "2i", 0.2389, 0.6561, 0.3604], ["S", "2i", 0.4071, 0.5276, 0.1622]], "relaxed_in": "r²SCAN+rVV10", "starting_structure": "a measured one from the Crystallography Open Database"}, "ground_state": {"method": "r²SCAN+rVV10", "program": "our DFT code", "energy_above_hull_meV_per_atom": 189, "magnetic_order": "none"}, "notes_on_the_results": {"notes": ["The remaining notes are on the crystal's structure and ground state.", "Its volume ends 6% smaller than in the measured structure from which it began. The calculation leaves out thermal and zero-point expansion."]}, "run_times": {"this_property": ["Our DFT code, r²SCAN+rVV10 single point with Bader charges (66 atoms, 72 k-points): 46 s on 16 vCPUs (Intel Xeon)."]}}